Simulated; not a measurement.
{"property": "formation energy and charge levels of a defect in a 2D semiconductor or insulator", "host": "monolayer MoSe₂ (2H)", "formula": "MoSe2", "defect": "Mn on a site of Mo beside an adatom of H", "symbol": "Mn_Mo–H_ad", "series": ["Atoms on a site of Mo, beside an adatom of H, in monolayer MoSe₂, with what is put in changing", "Monolayers with Mn on the site of a cation beside H as an adatom, with the host changing"], "method": "Plane-wave PAW DFT in our DFT code, on a free-standing monolayer that repeats only in its plane, with no symmetry and no vibrations. r²SCAN+rVV10 made 139 rough relaxations in a cell of 48 sites at one k-point, from different sites, remade bonds, random moves and net spins, and from the lowest neutral shapes among 120 relaxations in the learned potential PET-MAD and in another. r²SCAN+rVV10 relaxed the lowest few at each charge in the main cell of 108 sites at Γ, and HSE06, which has no dispersion here, relaxed the lowest few of those, and each charge's shape at the next. r²SCAN+rVV10 also tried HSE06's lowest. rev-vdW-DF2 relaxed only r²SCAN+rVV10's lowest, or failing that HSE06's. Each of these three functionals has its own lattice, which is held. Forces were brought under 0.025 eV/Å. The charges from −2 to +2 were tried. The screened hybrid is a single point on HSE06's structure. It is r²SCAN with a share of exact exchange that follows the sheet's calculated screening, from 6% at short range to 100% at long range. Spin–orbit coupling is only in the values that name it, which are single points with any moment along the normal. Each listed charge's lowest state in the main cell was tested by our DFT code's search for lower electronic states. A charged cell is corrected to a lone defect by our own form of the dielectric-slab correction (after Komsa and others, Phys. Rev. X 4, 031044), with r²SCAN+rVV10's static polarisabilities and the far atoms' potentials.", "lab_check_and_known_error": "This kind missed its lab check for levels, sites and ionisation energies, and passed it for the type of doping. The levels were measured by tunnelling in Mo and W dichalcogenides on substrates, while these sheets are free, and are themselves uncertain by 0.1 to 0.35 eV. With spin–orbit shifts added, HSE06's one-electron levels missed 21 measured depths by 0.30 eV on average (14% of the gap, against a mark of 10%), mostly by being shallower, and ordered 87% of clearly different pairs rightly. Its charge transition levels missed 12 by 0.29 eV (15%), the screened hybrid's by 0.27 (14%), and both ordered only 55% rightly. HSE06 had the measured type of doping in 24 of 26 cases, and the site, shape or spin in 10 of 14, some of them measured on thicker crystals, and two hosts' ionisation energies missed by 3% on average. Before doubtful measurements were set aside those were 25 of 29, 10 of 15 and, for three hosts, 6%. No formation energy was checked against a measurement. In r²SCAN+rVV10, and mostly in Mo and W dichalcogenides, a cell about twice as large moved formation energies and levels by 0.02 eV on average (under 1% of the mean energy or gap), though a shallow carrier's can move by 0.2. In that functional VASP repeated 49 formation energies to 0.02 eV on average (0.7% of their mean size), and 99 levels to under 0.01 eV (0.3% of the gap). In 59 cases from across this kind, a search with three times the starts found an HSE06 state that was over 0.1 eV lower (4% of a typical gap) at 10 of 195 charges, by up to 0.85 eV, though at none in a Mo or W dichalcogenide.", "definitions": "A defect counts as named while its guests stay near their sites and no other atom leaves its own by most of a bond. Other defects of the same atoms, such as swaps, weren't searched in full. Charge transition levels are thermodynamic, between the lowest shapes and spins found at each charge, and include the weakly screened energy of charging a sheet in vacuum. Of the band gaps, only the screened hybrid's and G₀W₀'s have that energy too, so a level just beyond another method's edge (a negative depth) can be inside a free sheet's gap. The screened hybrid's depths can be a few tenths of an eV too large, as its gap is mostly wider than G₀W₀'s and lacks spin–orbit coupling. A substrate or a dielectric would narrow the gap, and make donors and acceptors shallower. A carrier spreads over the cell if its mean weight on the outer half of the atoms is over 60% of that on all. A charge that is only such a carrier isn't counted, and a method that doesn't hold a charge has no value for its levels. A defect that is positive at mid-gap acts as a donor, and one that is negative as an acceptor, while a neutral one may still be a deep trap. There two charges are given where a level lies within 0.1 eV, and a neutral defect's spread carrier counts as given up. The screening length is 2π times the in-plane polarisability. One-electron levels are Kohn–Sham eigenvalues above that method's valence band, aligned by the far atoms with no charge correction. They're among the ten bands on either side of the last filled one, less those that spread over the cell. Without spin or spin–orbit coupling each holds two electrons. HSE06's solid reservoirs have r²SCAN+rVV10's cells, which are scaled to its own minimum unless they hold layers, chains or molecules. In a limit that is rich in one of the host's elements, the monolayer sets the other's, and no further compound is considered. A method in which the monolayer is unstable against its elements has no such limits. Heights count from the bent sheet, and nearest atoms are in Å from the defect's middle, with z along the normal. Moments are Hirshfeld's. A small v is a vacancy.", "notes": ["The functionals differ over magnetic metals, and HSE06 suits them least, so formation energies from metallic Mn are less sure, though the levels don't rest on that. In HSE06, r²SCAN+rVV10 and rev-vdW-DF2 that metal has 4.0, 2.8 and 0.5 μB, and a cohesion of 2.3, 3.3 and 4.0 eV an atom.", "In r²SCAN+rVV10 neutral Mn_Mo–H_ad is metastable, since the same atoms are lower as another defect, which is described at the end. No barrier between them was calculated, and no other neutral value is of that form.", "Mn_Mo–H_ad(+1) has opposed moments in HSE06, which favours them, so it may be a broken-symmetry stand-in for the true spin state. Its largest moment is 3.5 μB there, and 2.9 in r²SCAN+rVV10.", "Mn_Mo–H_ad(+1) ended with other moments in rev-vdW-DF2 than it started with.", "Mn_Mo–H_ad(0) has opposed moments in HSE06, which favours them, so it may be a broken-symmetry stand-in for the true spin state. Its largest moment is 3.5 μB there, and 3.0 in r²SCAN+rVV10.", "Mn_Mo–H_ad(-1) has opposed moments in HSE06, which favours them, so it may be a broken-symmetry stand-in for the true spin state. Its largest moment is 3.5 μB there, and 3.0 in r²SCAN+rVV10.", "Mn_Mo–H_ad(-2) has opposed moments in HSE06, which favours them, so it may be a broken-symmetry stand-in for the true spin state. Its largest moment is 3.7 μB there, and 3.4 in r²SCAN+rVV10.", "In HSE06 the level to the charge +2 lies well inside the valence band, and isn't listed."], "host_values": {"lattice_constants_Å": {"HSE06": [3.281], "r²SCAN+rVV10": [3.304], "rev-vdW-DF2": [3.304]}, "bonds_in_HSE06_Å": {"Mo–Se": [2.51]}, "band_gap_eV": {"HSE06": 1.98, "screened hybrid": 2.44, "r²SCAN+rVV10": 1.57, "rev-vdW-DF2": 1.49, "r²SCAN+rVV10 with spin–orbit coupling": 1.46, "G₀W₀ from r²SCAN, on HSE06's structure": 2.18}, "valence_band_from_the_vacuum_eV": {"HSE06": -5.72, "screened hybrid": -5.99, "r²SCAN+rVV10": -5.58, "rev-vdW-DF2": -5.53, "r²SCAN+rVV10 with spin–orbit coupling": -5.48}, "static_screening_length_in_r²SCAN+rVV10_Å": 49.5, "carriers_trapped_by_the_perfect_sheet": {"about": "In the same cells and methods, the sheet with no defect was searched for a pair of holes or of electrons that traps itself, from joined atoms and broken bonds, and in HSE06 for a single carrier, from a few distortions. A positive depth means that they are lower trapped than in the band, and a negative one that the state is metastable. No barrier to trapping was calculated, and none of this was checked against a measurement.", "states": [{"carriers": "an electron", "structure_in_HSE06": "No bond is made or broken. The largest moment is 0.53 μB, on Mo.", "transition": "(0/-1)", "below_the_conduction_band_eV": {"HSE06": -0.29, "screened hybrid": -0.07}}]}, "formation_energy_eV_per_formula_unit": {"HSE06": -2.31, "r²SCAN+rVV10": -2.05, "rev-vdW-DF2": -1.85}}, "formation_energy_when_neutral_eV": {"caution": "Some of these results are doubtful; see the notes after them.", "from α-Mn, H₂ gas and bcc Mo": {"HSE06": 2.56, "r²SCAN+rVV10": 2.14, "rev-vdW-DF2": 2.48}, "on the two limits": "They are lower bounds, since a guest's own compounds with the host's elements may form first, which can raise them by several eV.", "Mo-rich, with Mn from α-Mn and H from H₂ gas": {"HSE06": 2.56, "r²SCAN+rVV10": 2.14, "rev-vdW-DF2": 2.48}, "Se-rich, with Mn from α-Mn and H from H₂ gas": {"HSE06": 0.25, "r²SCAN+rVV10": 0.09, "rev-vdW-DF2": 0.64}, "notes_on_the_results": {"caution": ["At the charge 0 the same atoms were 0.1 eV lower as another defect, in r²SCAN+rVV10, which isn't counted."]}}, "energy_to_part_it_into_its_two_neutral_defects_eV": {"HSE06": 1.48, "r²SCAN+rVV10": 1.26, "rev-vdW-DF2": 0.89}, "charge_with_the_Fermi_level_at_mid_gap": {"HSE06": "0", "screened hybrid": "0", "r²SCAN+rVV10": "0", "rev-vdW-DF2": "0"}, "charges_stable_within_the_gap": {"HSE06": [1, 0, -1], "screened hybrid": [1, 0, -1]}, "charge_transition_levels": [{"transition": "(+1/0)", "caution": "Some of these results are doubtful; see the notes after them.", "from_the_vacuum_eV": {"HSE06": -5.22, "screened hybrid": -5.22, "r²SCAN+rVV10": -5.25, "rev-vdW-DF2": -5.18, "r²SCAN+rVV10 with spin–orbit coupling": -5.24}, "above_the_valence_band_eV": {"HSE06": 0.5, "screened hybrid": 0.77, "r²SCAN+rVV10": 0.33, "rev-vdW-DF2": 0.36, "r²SCAN+rVV10 with spin–orbit coupling": 0.24}, "below_the_conduction_band_eV": {"HSE06": 1.47, "screened hybrid": 1.67, "r²SCAN+rVV10": 1.24, "rev-vdW-DF2": 1.14, "r²SCAN+rVV10 with spin–orbit coupling": 1.22}, "notes_on_the_results": {"caution": ["At the charge +1 the same atoms were 0.3 eV lower as another defect, in r²SCAN+rVV10's rough search, which isn't counted. At the charge 0 the same atoms were 0.1 eV lower as another defect, in r²SCAN+rVV10, which isn't counted."]}}, {"transition": "(0/-1)", "caution": "Some of these results are doubtful; see the notes after them.", "from_the_vacuum_eV": {"HSE06": -4.45, "screened hybrid": -4.44, "r²SCAN+rVV10": -4.46, "rev-vdW-DF2": -4.38, "r²SCAN+rVV10 with spin–orbit coupling": -4.46}, "above_the_valence_band_eV": {"HSE06": 1.27, "screened hybrid": 1.55, "r²SCAN+rVV10": 1.12, "rev-vdW-DF2": 1.15, "r²SCAN+rVV10 with spin–orbit coupling": 1.02}, "below_the_conduction_band_eV": {"HSE06": 0.7, "screened hybrid": 0.89, "r²SCAN+rVV10": 0.45, "rev-vdW-DF2": 0.34, "r²SCAN+rVV10 with spin–orbit coupling": 0.44}, "notes_on_the_results": {"caution": ["At the charge 0 the same atoms were 0.1 eV lower as another defect, in r²SCAN+rVV10, which isn't counted."]}}, {"transition": "(-1/-2)", "from_the_vacuum_eV": {"HSE06": -3.4, "screened hybrid": -3.31, "r²SCAN+rVV10": -3.31, "rev-vdW-DF2": -3.2, "r²SCAN+rVV10 with spin–orbit coupling": -3.31}, "above_the_valence_band_eV": {"HSE06": 2.32, "screened hybrid": 2.68, "r²SCAN+rVV10": 2.27, "rev-vdW-DF2": 2.33, "r²SCAN+rVV10 with spin–orbit coupling": 2.17}, "below_the_conduction_band_eV": {"HSE06": -0.35, "screened hybrid": -0.24, "r²SCAN+rVV10": -0.7, "rev-vdW-DF2": -0.84, "r²SCAN+rVV10 with spin–orbit coupling": -0.71}, "notes_on_the_results": {"caution": ["In HSE06 and the screened hybrid the perfect sheet's own level for trapped electrons is deeper than this one or within 0.2 eV of it, so in this step the defect holds them little better, if at all."]}}], "agreement_of_the_methods": "HSE06, r²SCAN+rVV10 and rev-vdW-DF2 agree on the sign of the formation energy from the elements, and span 0.42 eV, or 16% of the largest. HSE06, screened hybrid, r²SCAN+rVV10 and rev-vdW-DF2 agree on its charge at mid-gap. From the vacuum, the 4 functionals' (+1/0) levels span 0.07 eV, or 4% of HSE06's gap. From the vacuum, the 4 functionals' (0/-1) levels span 0.08 eV, or 4% of HSE06's gap. From the vacuum, the 4 functionals' (-1/-2) levels span 0.20 eV, or 10% of HSE06's gap.", "states": [{"charge": 1, "method": "HSE06", "net_spin_μB": 1, "structure": "One Mn lies 0.15 Å along the normal and 0.31 Å sideways from a site of Mo, with 6 Se at 2.42 (×2), 2.45 (×2), 2.50 and 3.06 Å and 4 Mo at 3.08 (×2) and 3.33 (×2) Å. One H lies 1.21 Å beyond the sheet's outer plane of atoms, leaning from its nearest atom, with 1 Se at 1.48 Å. The Mn and the H are 4.54 Å apart.", "largest_moments_μB": ["Mn 3.46", "Mo -0.39", "Mo -0.39", "Mo -0.32", "Mo -0.32", "Mo -0.29", "Mo -0.29"], "Bader_charges_e": ["Mn +0.99", "H -0.06"], "one_electron_levels_in_the_gap_eV": {"HSE06": ["1.12: up, empty, 62% on Mo, 34% on Se", "1.24: up, empty, 61% on Mo, 33% on Se, 6% on Mn", "1.33: up, empty, 54% on Mo, 36% on Se, 9% on Mn", "1.59: up, empty, 64% on Se, 25% on Mn, 10% on Mo", "1.68: down, empty, 76% on Mo, 22% on Se", "1.76: down, empty, 54% on Mo, 35% on Se, 8% on Mn"], "r²SCAN+rVV10 with spin–orbit coupling": ["0.63: empty", "0.72: empty", "0.97: empty", "1.19: empty", "1.24: empty", "1.28: empty"]}, "charge_correction_eV": 0.74, "nearest_atoms": ["Mn 1.45 0.84 -0.13", "H -1.45 -0.84 2.93", "Se -0.56 -0.33 1.85", "Se -0.42 -0.24 -1.40", "Se 1.19 2.65 -1.71", "Se 2.89 -0.29 -1.71", "Se 1.21 2.57 1.59", "Se 2.83 -0.24 1.59", "Se -2.16 -3.18 1.73", "Se -3.83 -0.28 1.73", "Mo 4.53 0.67 -0.05", "Mo 2.85 3.58 -0.05", "Mo -2.19 0.68 0.12", "Mo -0.51 -2.23 0.12", "Mo -0.47 3.56 0.00", "Mo 2.84 -2.19 0.00", "Se 1.22 -3.13 1.69", "Se -2.10 2.62 1.69", "Se 4.49 2.59 -1.69"], "next_states_found": [{"higher_by_eV": {"HSE06": 0.17}, "net_spin_μB": 1, "structure": "One Mn lies 0.14 Å along the normal and 0.29 Å sideways from a site of Mo, with 5 Se at 2.42 (×2), 2.47 (×2) and 2.49 Å and 4 Mo at 3.10 (×2) and 3.33 (×2) Å. From it, that site's other neighbours are 1 Se at 3.34 Å. One H lies 1.88 Å along the normal and 0.81 Å sideways from a site of Mo, with 1 Se at 1.48 Å. The Mn and the H are 2.31 Å apart. Its moments are opposed (a broken-symmetry state), so this isn't a true gap between multiplets."}, {"higher_by_eV": {"HSE06": 0.24}, "net_spin_μB": 3, "structure": "One Mn lies 0.18 Å along the normal and 0.42 Å sideways from a site of Mo, with 5 Se at 2.39, 2.42 (×2), 2.47 and 2.52 Å and 4 Mo at 2.97, 3.06, 3.26 and 3.49 Å. From it, that site's other neighbours are 1 Se at 3.15 Å. One H lies 1.23 Å beyond the sheet's outer plane of atoms, leaning from its nearest atom, with 1 Se at 1.48 Å. The Mn and the H are 4.62 Å apart. Its moments are opposed (a broken-symmetry state), so this isn't a true gap between multiplets."}]}, {"charge": 0, "method": "HSE06", "net_spin_μB": 2, "structure": "One Mn lies 0.15 Å along the normal and 0.37 Å sideways from a site of Mo, with 6 Se at 2.41 (×2), 2.43, 2.45, 2.51 and 3.06 Å and 4 Mo at 3.03, 3.07, 3.28 and 3.43 Å. One H lies 1.20 Å beyond the sheet's outer plane of atoms, leaning from its nearest atom, with 1 Se at 1.48 Å. The Mn and the H are 4.53 Å apart.", "largest_moments_μB": ["Mn 3.46", "Mo -0.34", "Mo -0.32", "Mo -0.32", "Mo 0.31", "Mo -0.26", "Mo -0.21"], "Bader_charges_e": ["Mn +1.00", "H -0.07"], "one_electron_levels_in_the_gap_eV": {"HSE06": ["0.48: up, filled, 62% on Mo, 34% on Se", "1.28: up, empty, 63% on Mo, 31% on Se, 5% on Mn", "1.49: up, empty, 50% on Mo, 40% on Se, 10% on Mn", "1.77: up, empty, 62% on Se, 27% on Mn, 11% on Mo", "0.27: down, filled, 65% on Mo, 30% on Se, 5% on Mn", "1.78: down, empty, 70% on Mo, 26% on Se"], "r²SCAN+rVV10 with spin–orbit coupling": ["0.21: filled", "0.45: filled", "0.79: empty", "1.14: empty", "1.32: empty", "1.44: empty"]}, "nearest_atoms": ["Mn 1.43 0.87 -0.14", "H -1.43 -0.87 2.91", "Se -0.55 -0.39 1.82", "Se -0.40 -0.29 -1.39", "Se 1.17 2.66 -1.73", "Se 2.83 -0.35 -1.69", "Se 2.76 -0.28 1.57", "Se 1.19 2.57 1.59", "Se -3.83 -0.33 1.72", "Se -2.18 -3.23 1.73", "Mo 2.81 3.57 -0.06", "Mo 4.49 0.61 -0.05", "Mo -2.19 0.62 0.10", "Mo -0.51 -2.32 0.12", "Mo -0.50 3.52 -0.01", "Mo 2.78 -2.28 0.01", "Se -2.11 2.56 1.68", "Se 1.19 -3.22 1.71", "Se 4.44 2.53 -1.68", "Se 4.43 2.53 1.59"], "next_states_found": [{"higher_by_eV": {"HSE06": 0.19}, "net_spin_μB": 2, "structure": "One Mn lies 0.14 Å along the normal and 0.36 Å sideways from a site of Mo, with 5 Se at 2.42 (×2), 2.45, 2.47 and 2.50 Å and 4 Mo at 3.05, 3.08, 3.29 and 3.43 Å. From it, that site's other neighbours are 1 Se at 3.35 Å. One H lies 1.82 Å along the normal and 0.77 Å sideways from a site of Mo, with 1 Se at 1.48 Å. The Mn and the H are 2.28 Å apart. Its moments are opposed (a broken-symmetry state), so this isn't a true gap between multiplets."}, {"higher_by_eV": {"HSE06": 0.28}, "net_spin_μB": 4, "structure": "One Mn lies 0.18 Å along the normal and 0.45 Å sideways from a site of Mo, with 5 Se at 2.38, 2.42 (×2), 2.45 and 2.53 Å and 4 Mo at 2.96, 3.01, 3.35 and 3.46 Å. From it, that site's other neighbours are 1 Se at 3.14 Å. One H lies 1.22 Å beyond the sheet's outer plane of atoms, leaning from its nearest atom, with 1 Se at 1.48 Å. The Mn and the H are 4.60 Å apart."}]}, {"charge": -1, "method": "HSE06", "net_spin_μB": 3, "structure": "One Mn lies 0.16 Å along the normal and 0.43 Å sideways from a site of Mo, with 6 Se at 2.40 (×2), 2.43 (×2), 2.51 and 3.08 Å and 4 Mo at 3.01 (×2) and 3.39 (×2) Å. One H lies 1.20 Å beyond the sheet's outer plane of atoms, leaning from its nearest atom, with 1 Se at 1.49 Å. The Mn and the H are 4.55 Å apart.", "largest_moments_μB": ["Mn 3.46", "Mo 0.43", "Mo 0.43", "Mo -0.34", "Mo -0.33", "Mo -0.22", "Mo -0.22"], "Bader_charges_e": ["Mn +1.02", "H -0.09"], "one_electron_levels_in_the_gap_eV": {"HSE06": ["0.43: up, filled, 63% on Mo, 34% on Se", "0.70: up, filled, 61% on Mo, 33% on Se, 6% on Mn", "1.59: up, empty, 48% on Mo, 41% on Se, 11% on Mn", "1.96: up, empty, 58% on Se, 27% on Mn, 15% on Mo", "0.31: down, filled, 61% on Mo, 32% on Se, 6% on Mn", "0.38: down, filled, 65% on Mo, 30% on Se"], "r²SCAN+rVV10 with spin–orbit coupling": ["0.29: filled", "0.33: filled", "0.50: filled", "0.66: filled", "1.27: empty"]}, "charge_correction_eV": 0.7, "nearest_atoms": ["Mn 1.46 0.84 -0.15", "H -1.46 -0.84 2.91", "Se -0.61 -0.35 1.79", "Se -0.45 -0.26 -1.36", "Se 1.09 2.63 -1.71", "Se 2.82 -0.37 -1.71", "Se 1.12 2.53 1.57", "Se 2.74 -0.30 1.57", "Se -2.24 -3.22 1.73", "Se -3.91 -0.33 1.73", "Mo 2.74 3.57 -0.06", "Mo 4.46 0.59 -0.06", "Mo -2.30 0.64 0.12", "Mo -0.59 -2.31 0.12", "Mo -0.60 3.53 0.00", "Mo 2.75 -2.28 0.00", "Se 1.13 -3.19 1.70", "Se -2.20 2.57 1.70", "Se 4.38 2.53 -1.68", "Se 4.36 2.52 1.57"], "next_states_found": [{"higher_by_eV": {"HSE06": 0.18}, "net_spin_μB": 3, "structure": "One Mn lies 0.15 Å along the normal and 0.41 Å sideways from a site of Mo, with 5 Se at 2.40 (×2), 2.45 (×2) and 2.50 Å and 4 Mo at 3.03 (×2) and 3.38 (×2) Å. From it, that site's other neighbours are 1 Se at 3.36 Å. One H lies 1.76 Å along the normal and 0.74 Å sideways from a site of Mo, with 1 Se at 1.49 Å. The Mn and the H are 2.26 Å apart. Its moments are opposed (a broken-symmetry state), so this isn't a true gap between multiplets."}, {"higher_by_eV": {"HSE06": 0.31}, "net_spin_μB": 5, "structure": "One Mn lies 0.16 Å along the normal and 0.46 Å sideways from a site of Mo, with 5 Se at 2.39, 2.41, 2.44 (×2) and 2.55 Å and 4 Mo at 2.94, 3.03, 3.32 and 3.51 Å. From it, that site's other neighbours are 1 Se at 3.14 Å. One H lies 1.23 Å beyond the sheet's outer plane of atoms, leaning from its nearest atom, with 1 Se at 1.48 Å. The Mn and the H are 4.59 Å apart. Its moments are opposed (a broken-symmetry state), so this isn't a true gap between multiplets."}]}, {"charge": -2, "method": "HSE06", "net_spin_μB": 4, "structure": "One Mn lies 0.13 Å along the normal and 0.39 Å sideways from a site of Mo, with 6 Se at 2.42 (×4), 2.62 and 3.02 Å and 4 Mo at 3.05 (×2) and 3.38 (×2) Å. One H lies 1.18 Å beyond the sheet's outer plane of atoms, leaning from its nearest atom, with 1 Se at 1.49 Å. The Mn and the H are 4.49 Å apart.", "largest_moments_μB": ["Mn 3.69", "Mo 0.44", "Mo 0.44", "Mo -0.32", "Mo -0.32", "Se 0.07", "Se -0.05"], "Bader_charges_e": ["Mn +1.07", "H -0.10"], "one_electron_levels_in_the_gap_eV": {"HSE06": ["0.58: up, filled, 61% on Mo, 35% on Se", "0.75: up, filled, 63% on Mo, 31% on Se, 6% on Mn", "1.13: up, filled, 46% on Mo, 45% on Se, 9% on Mn", "0.20: down, filled, 65% on Mo, 26% on Se, 8% on Mn", "0.50: down, filled, 60% on Mo, 33% on Se, 7% on Mn", "0.61: down, filled, 63% on Mo, 33% on Se"], "r²SCAN+rVV10 with spin–orbit coupling": ["0.09: filled", "0.53 (×2): filled", "0.66: filled", "0.78: filled", "1.15: filled"]}, "charge_correction_eV": 2.86, "nearest_atoms": ["Mn 1.45 0.83 -0.13", "H -1.45 -0.83 2.87", "Se -0.61 -0.35 1.74", "Se -0.52 -0.30 -1.43", "Se 1.11 2.64 -1.71", "Se 2.84 -0.36 -1.71", "Se 1.13 2.54 1.57", "Se 2.77 -0.29 1.57", "Se -2.25 -3.22 1.72", "Se -3.91 -0.34 1.72", "Mo 2.80 3.57 -0.05", "Mo 4.49 0.64 -0.05", "Mo -0.62 -2.32 0.09", "Mo -2.31 0.62 0.09", "Mo -0.56 3.56 -0.01", "Mo 2.80 -2.27 -0.01", "Se 1.14 -3.16 1.67", "Se -2.17 2.56 1.67", "Se 4.41 2.55 -1.68", "Se 4.40 2.54 1.59"], "next_states_found": [{"higher_by_eV": {"HSE06": 0.18}, "net_spin_μB": 4, "structure": "One Mn lies 0.13 Å along the normal and 0.37 Å sideways from a site of Mo, with 5 Se at 2.42 (×2), 2.45 (×2) and 2.60 Å and 4 Mo at 3.07 (×2) and 3.38 (×2) Å. From it, that site's other neighbours are 1 Se at 3.31 Å. One H lies 1.75 Å along the normal and 0.74 Å sideways from a site of Mo, with 1 Se at 1.49 Å. The Mn and the H are 2.20 Å apart. Its moments are opposed (a broken-symmetry state), so this isn't a true gap between multiplets."}, {"higher_by_eV": {"HSE06": 0.28}, "net_spin_μB": 2, "structure": "One Mn lies 0.18 Å along the normal and 0.53 Å sideways from a site of Mo, with 5 Se at 2.42 (×4) and 2.57 Å and 4 Mo at 2.99 (×2) and 3.46 (×2) Å. From it, that site's other neighbours are 1 Se at 3.17 Å. One H lies 1.19 Å beyond the sheet's outer plane of atoms, leaning from its nearest atom, with 1 Se at 1.49 Å. The Mn and the H are 4.64 Å apart. Its moments are opposed (a broken-symmetry state), so this isn't a true gap between multiplets."}]}], "lowest_neutral_shapes_of_the_search": [{"method": "r²SCAN+rVV10, roughly, in the small cell", "above_the_lowest_eV": 0.0, "net_spin_μB": 2, "structure": "One Mn lies 0.17 Å along the normal and 0.37 Å sideways from a site of Mo, with 6 Se at 2.40 (×2), 2.42, 2.45, 2.47 and 3.09 Å and 4 Mo at 3.02, 3.07, 3.28 and 3.45 Å. One H lies 1.19 Å beyond the sheet's outer plane of atoms, leaning from its nearest atom, with 1 Se at 1.48 Å. The Mn and the H are 4.56 Å apart."}, {"method": "r²SCAN+rVV10, roughly, in the small cell", "above_the_lowest_eV": 0.18, "net_spin_μB": 2, "structure": "One Mn lies 0.16 Å along the normal and 0.35 Å sideways from a site of Mo, with 5 Se at 2.40 (×2), 2.43 and 2.46 (×2) Å and 4 Mo at 3.04, 3.08, 3.28 and 3.44 Å. From it, that site's other neighbours are 1 Se at 3.35 Å. One H lies 1.75 Å along the normal and 0.77 Å sideways from a site of Mo, with 1 Se at 1.49 Å. The Mn and the H are 2.23 Å apart."}, {"method": "r²SCAN+rVV10, roughly, in the small cell", "above_the_lowest_eV": 0.64, "net_spin_μB": 6, "structure": "One Mn lies 0.22 Å along the normal and 0.51 Å sideways from a site of Mo, with 5 Se at 2.39 (×2), 2.42 (×2) and 2.56 Å and 4 Mo at 2.93 (×2) and 3.44 (×2) Å. From it, that site's other neighbours are 1 Se at 3.28 Å. One H lies 1.25 Å beyond the sheet's outer plane of atoms, leaning from its nearest atom, with 1 Se at 1.48 Å. The Mn and the H are 4.75 Å apart."}, {"method": "r²SCAN+rVV10, roughly, in the small cell", "above_the_lowest_eV": 0.74, "net_spin_μB": 0, "structure": "One Mn lies 0.19 Å along the normal and 0.16 Å sideways from a site of Mo, with 6 Se at 2.36 (×3), 2.41 (×2) and 3.03 Å and 6 Mo at 3.17 (×2), 3.30 (×2) and 3.46 (×2) Å. One H lies 1.16 Å beyond the sheet's outer plane of atoms, leaning from its nearest atom, with 1 Se at 1.51 Å. The Mn and the H are 4.53 Å apart."}], "the_same_neutral_atoms_as_another_defect": {"lower_by_eV": {"HSE06": -0.02, "r²SCAN+rVV10": 0.13}, "method": "HSE06", "net_spin_μB": 2, "structure": "One Mn lies 0.16 Å sideways from a site of Mo, with 6 Se at 2.44 (×2), 2.49 (×2) and 2.52 (×2) Å and 6 Mo at 3.18, 3.23, 3.33, 3.41, 3.44 and 3.47 Å. One H lies in the sheet's middle plane, bridging two atoms, with 2 Mo at 1.81 and 1.83 Å. The Mn and the H are 2.21 Å apart."}, "run_times": ["r²SCAN+rVV10 single point in our DFT code (48 atoms): 16 s on 4 vCPUs (AMD EPYC).", "r²SCAN+rVV10 rough relaxations of the search, up to eight in turn, in our DFT code, 21 runs (49 atoms): 141 to 2,091 s each on 4 vCPUs (AMD EPYC 9755).", "relaxations with a learned potential, and not DFT (49 atoms): 6 s on one shared H100.", "relaxations with the learned potential PET-MAD, and not DFT (49 atoms): 127 s on 16 vCPUs (AMD EPYC).", "r²SCAN+rVV10 single point in our DFT code, 7 runs (108 to 109 atoms): 47 to 225 s each on 16 vCPUs (AMD EPYC, AMD EPYC 9755, Intel Xeon 6975P-C).", "r²SCAN+rVV10 relaxation in our DFT code, 26 runs (109 atoms): 242 to 427 s each on 16 vCPUs (AMD EPYC 9755, Intel Xeon 6975P-C, Intel Xeon Platinum 8375C, Intel Xeon Platinum 8488C).", "HSE06 single point in our DFT code (108 atoms): 20 s on one H200.", "HSE06 relaxation in our DFT code, 28 runs (109 atoms): 19 to 51 s each on one H100.", "r²SCAN+rVV10 search for a lower electronic state in our DFT code, 6 runs (109 atoms): 668 to 1,148 s each on 16 vCPUs (AMD EPYC 9755, Intel Xeon 6975P-C, Intel Xeon Platinum 8259CL).", "HSE06 search for a lower electronic state in our DFT code, 6 runs (109 atoms): 71 to 95 s each on one H100.", "screened hybrid single point in our DFT code (108 atoms): 43 s on one H200.", "screened hybrid single point with a search for a lower electronic state in our DFT code, 5 runs (109 atoms): 119 to 169 s each on one H100.", "rev-vdW-DF2 single point in our DFT code (108 atoms): 37 s on 16 vCPUs (AMD EPYC).", "rev-vdW-DF2 relaxation with a search for a lower electronic state in our DFT code, 5 runs (109 atoms): 353 to 686 s each on 16 vCPUs (AMD EPYC 9755, Intel Xeon 6975P-C).", "r²SCAN+rVV10 spin–orbit single point in our DFT code (108 atoms): 20 s on one H200.", "r²SCAN+rVV10 spin–orbit single point with a search for a lower electronic state in our DFT code, 5 runs (109 atoms): 51 to 58 s each on one H100."]}